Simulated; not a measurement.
{"material": "amorphous SiO₂/largely crystalline HfO₂ with an oxide layer of 50% Be and 50% Tm", "family": "dipole layers between amorphous silica and largely crystalline hafnia", "design": {"dopant": "Be", "codopant": "Tm", "share": 50}, "added_cations_1e14_per_cm2": {"Be": 3.63, "Tm": 3.63}, "method": "Learned potentials made this structure. NEP89 quenched the two films, and PET-MAD relaxed them, and then, with every mass set to 25 u, melted the middle of the stack at 5000 K, held it at 3200 K for 4.5 ps, cooled it to 1400 K in 9 ps and then to 100 K, and relaxed it. r²SCAN in our DFT code at 500 eV (PAW, Γ point, dipole correction) then relaxed it for up to 12 steps, towards 0.12 eV/Å. Atoms tagged 0 stayed where the potentials put them, and those tagged 2 moved as one body. The undoped stacks' and crystalline oxides' values were calculated beforehand in our DFT code, with the same PAW files. A threshold shift is the vacuum step of a blank, which is the same stack with a layer of HfO₂, less this stack's. The learned potential is poor for open 4f shells, so it melted Lu in place of Tm, and only the DFT relaxation tells the two apart. There Tm is trivalent, with its 4f electrons held in the core, so their levels are left out of the gap.", "check_against_measurements": "This method missed its check: for six elements, differences between mean shifts were 0.32 V off, where 0.25 was allowed and predicting no change gives 0.44. That supports a large change's direction, and not its size. The other quantities are unchecked. No measured shift was compared for Be. No measured shift was compared for Tm.", "limits": "There is no silicon channel, gate metal or fixed charge, and the layer was put at the interface by hand. The potentials have no explicit long-range electrostatics. PET-MAD's energies favour large dipoles more than r²SCAN's do, so it probably exaggerates differences between layers. The slab's free faces can set its gap. The melt's height is fixed by an assumed volume for each oxide, which the added thickness mostly repeats.", "note": "This is one small glass. Its step scatters from glass to glass by 0.6 to 1.2 V, depending on the layer, so only the mean of many is a prediction. A state's shares are as our DFT code divides it among the atoms, and another division would give other shares.", "caution": "Some of these results are doubtful; see the notes after them.", "zero_of_the_shifts": "The blank only adds HfO₂ to HfO₂, which should shift nothing, yet its vacuum step lies 0.26 ± 0.05 V from that of the stack with no layer, for an unknown cause. So the zero of these shifts is unsure by about that much, and those from the blank were mostly more negative than the measured ones. This layer's mean shift is negative from the blank and positive from the stack with no layer, so the calculation doesn't show which way it moves a threshold.", "threshold_shift_of_all_cells_V": {"mean": -0.06, "standard_error": 0.083, "cells": 127, "mean_from_the_stack_with_no_layer": 0.203}, "r2SCAN": {"vacuum_step_hafnia_less_silica_eV": -0.89, "slab_gap_eV": 4.505, "highest_filled_state_shares": {"Si": 0.0, "O": 0.95, "Hf": 0.04, "Tm": 0.0, "Be": 0.0}, "lowest_empty_state_shares": {"Si": 0.0, "O": 0.39, "Hf": 0.61, "Tm": 0.0, "Be": 0.0}, "threshold_shift_V": -0.654, "largest_force_left_eV_per_angstrom": 0.094, "dopants": {"Be": {"effective_coordination_number": 3.32, "oxygen_bond_angstrom": 1.615, "share_of_its_oxygens_on_Si": 0.5, "share_of_its_oxygens_on_Hf": 0.42}, "Tm": {"effective_coordination_number": 5.4, "oxygen_bond_angstrom": 2.225, "share_of_its_oxygens_on_Si": 0.47, "share_of_its_oxygens_on_Hf": 0.74}}, "Si_O_Si_bridges": 40, "oxygens_on_one_Si": 17, "O_O_bonds": 0}, "structure_from_the_learned_potentials": {"cell_angstrom": [10.5, 10.5, 28.0], "elements": "Si O Si Si Si O O O O Si O O Si O O O O O Si O O Si O O Si Si O Si O Si O O O O Si O O Si O Si O O O Si Si O Si Si Si O Si O O O Si O O O O O O O O Si O O O O O Si O O Hf O Hf O O O O O O Hf O O O Hf Hf O Hf O O Hf Hf Hf O O Hf O Hf O O Hf Hf Hf O Hf O O O Hf O O Hf Hf Hf O O O O O O Hf O O Hf O O O O O O O O O O Hf O O Hf Hf O O O O O O O Tm Be Be Be O O Tm Be O Tm Tm O O O O", "tags": "000010011100010000011100110110011101101110000110110000111001101111001000221212122212212122222111211121122122221122122121122111222221111112111111111111111111111111", "positions_angstrom": [[8.664, 9.329, 6.11], [10.185, 8.838, 6.049], [7.684, 6.596, 5.963], [7.259, 2.282, 8.389], [8.925, 7.142, 11.024], [2.057, 10.131, 6.031], [5.978, 1.662, 7.596], [3.586, 8.196, 12.28], [8.699, 7.934, 12.42], [2.676, 2.317, 9.011], [9.453, 3.037, 5.117], [3.985, 9.291, 7.507], [4.941, 5.082, 6.137], [10.033, 7.66, 9.812], [10.035, 4.465, 7.366], [1.264, 8.725, 8.095], [8.048, 9.364, 7.63], [1.68, 3.224, 8.163], [7.469, 8.053, 8.43], [7.682, 10.115, 11.265], [3.646, 7.508, 9.631], [4.822, 8.005, 13.264], [6.226, 5.941, 5.62], [8.746, 0.332, 5.5], [5.179, 4.335, 9.088], [2.82, 7.597, 11.017], [8.416, 2.32, 7.274], [5.999, 1.802, 13.055], [4.026, 3.178, 9.316], [5.539, 1.998, 6.05], [4.389, 0.881, 5.779], [10.348, 6.318, 11.855], [1.705, 8.705, 10.715], [7.486, 1.177, 9.595], [3.386, 0.126, 6.821], [1.792, 1.805, 10.283], [0.605, 4.809, 9.859], [2.026, 5.938, 5.984], [9.485, 3.128, 13.972], [6.324, 0.188, 10.572], [6.708, 3.67, 8.988], [6.88, 1.986, 5.127], [7.811, 8.13, 5.362], [4.512, 8.522, 8.808], [0.859, 4.606, 8.28], [9.651, 1.58, 11.492], [0.687, 0.989, 11.152], [1.22, 8.806, 6.474], [1.001, 5.295, 11.358], [5.256, 5.216, 10.414], [9.922, 4.499, 5.737], [8.8, 5.603, 5.341], [1.813, 5.718, 7.585], [5.887, 7.891, 8.289], [3.797, 4.587, 16.75], [2.408, 6.077, 11.311], [5.567, 1.185, 11.573], [4.932, 5.23, 7.74], [3.539, 5.602, 5.518], [10.441, 10.347, 10.053], [1.394, 0.593, 12.509], [0.9, 5.006, 5.22], [5.234, 9.759, 9.815], [0.57, 8.843, 9.58], [7.695, 7.736, 10.002], [7.35, 8.392, 15.224], [4.967, 3.49, 5.826], [1.839, 7.519, 5.731], [4.532, 7.888, 14.864], [8.409, 1.913, 5.703], [7.998, 6.759, 7.578], [3.024, 1.074, 8.064], [6.258, 5.332, 21.358], [7.37, 3.582, 21.067], [4.937, 0.004, 18.747], [10.091, 0.08, 20.87], [7.539, 1.343, 13.386], [7.7, 1.833, 22.881], [5.909, 3.389, 12.801], [4.891, 1.829, 22.833], [10.09, 3.575, 20.865], [3.594, 0.079, 22.456], [6.12, 8.864, 19.215], [2.122, 0.078, 21.064], [7.371, 0.084, 21.068], [2.079, 9.141, 17.351], [1.006, 1.829, 21.346], [5.464, 4.449, 16.565], [1.008, 8.829, 21.349], [2.449, 8.83, 22.879], [2.449, 1.832, 22.872], [8.846, 3.579, 22.454], [1.008, 5.328, 21.348], [9.874, 3.507, 18.73], [8.865, 1.77, 18.894], [0.874, 8.894, 19.17], [6.259, 8.833, 21.356], [8.135, 4.053, 17.877], [10.21, 7.24, 18.668], [6.013, 5.32, 19.288], [4.842, 0.082, 20.873], [7.526, 8.719, 17.252], [4.877, 7.021, 18.73], [8.845, 0.082, 22.456], [7.702, 5.33, 22.883], [1.906, 1.885, 17.398], [10.143, 1.83, 22.826], [4.892, 5.331, 22.832], [2.12, 7.079, 21.065], [6.255, 1.832, 21.357], [5.553, 6.606, 13.009], [0.93, 1.979, 19.165], [3.594, 7.078, 22.457], [3.592, 3.579, 22.456], [9.755, 0.051, 18.752], [10.089, 7.078, 20.866], [4.892, 8.829, 22.829], [3.667, 8.598, 18.411], [2.449, 5.329, 22.878], [0.603, 0.198, 17.177], [5.914, 1.795, 19.067], [8.848, 7.08, 22.457], [7.702, 8.836, 22.883], [3.394, 3.198, 17.5], [6.303, 3.675, 18.276], [3.604, 5.845, 17.755], [4.841, 7.08, 20.873], [10.144, 5.328, 22.822], [4.841, 3.58, 20.874], [2.121, 3.581, 21.061], [10.144, 8.825, 22.825], [0.312, 5.352, 19.128], [7.52, 5.305, 13.988], [5.777, 10.133, 16.907], [9.778, 0.446, 14.016], [4.817, 10.001, 15.177], [0.272, 3.192, 16.896], [7.37, 7.083, 21.073], [6.373, 5.11, 12.034], [9.334, 5.107, 13.352], [3.098, 0.492, 18.179], [6.17, 7.154, 17.255], [5.066, 1.262, 14.268], [8.196, 5.57, 11.366], [8.569, 10.451, 16.929], [5.712, 9.358, 13.258], [1.296, 1.728, 15.113], [9.605, 1.516, 15.84], [0.854, 0.778, 13.907], [9.084, 1.774, 13.121], [10.265, 6.781, 16.071], [3.018, 4.692, 15.361], [0.938, 4.232, 12.57], [7.985, 9.524, 13.464], [8.761, 0.557, 10.604], [10.382, 5.739, 14.914], [1.229, 3.882, 14.723], [6.269, 6.441, 15.284], [0.93, 7.497, 16.922], [8.793, 8.756, 18.918], [9.015, 7.067, 17.0], [2.954, 9.893, 15.716]]}, "structure_after_r2SCAN": {"cell_angstrom": [10.5, 10.5, 28.0], "elements": "Si O Si Si Si O O O O Si O O Si O O O O O Si O O Si O O Si Si O Si O Si O O O O Si O O Si O Si O O O Si Si O Si Si Si O Si O O O Si O O O O O O O O Si O O O O O Si O O Hf O Hf O O O O O O Hf O O O Hf Hf O Hf O O Hf Hf Hf O O Hf O Hf O O Hf Hf Hf O Hf O O O Hf O O Hf Hf Hf O O O O O O Hf O O Hf O O O O O O O O O O Hf O O Hf Hf O O O O O O O Tm Be Be Be O O Tm Be O Tm Tm O O O O", "tags": "000010011100010000011100110110011101101110000110110000111001101111001000221212122212212122222111211121122122221122122121122111222221111112111111111111111111111111", "positions_angstrom": [[8.664, 9.329, 6.11], [10.185, 8.838, 6.049], [7.684, 6.596, 5.963], [7.259, 2.282, 8.389], [8.92, 7.199, 10.983], [2.057, 10.131, 6.031], [5.978, 1.662, 7.596], [3.595, 8.343, 12.175], [8.664, 7.954, 12.398], [2.696, 2.329, 9.002], [9.453, 3.037, 5.117], [3.985, 9.291, 7.507], [4.941, 5.082, 6.137], [9.957, 7.736, 9.728], [10.035, 4.465, 7.366], [1.264, 8.725, 8.095], [8.048, 9.364, 7.63], [1.68, 3.224, 8.163], [7.469, 8.053, 8.43], [7.725, 10.14, 11.211], [3.589, 7.535, 9.588], [4.859, 8.185, 13.122], [6.226, 5.941, 5.62], [8.746, 0.332, 5.5], [5.184, 4.347, 9.083], [2.799, 7.65, 10.99], [8.416, 2.32, 7.274], [5.999, 1.935, 12.878], [4.04, 3.188, 9.302], [5.539, 1.998, 6.05], [4.389, 0.881, 5.779], [10.376, 6.439, 11.78], [1.628, 8.701, 10.712], [7.525, 1.164, 9.547], [3.386, 0.126, 6.821], [1.828, 1.835, 10.281], [0.595, 4.871, 9.834], [2.026, 5.938, 5.984], [9.428, 3.262, 13.859], [6.352, 0.187, 10.526], [6.709, 3.668, 8.992], [6.88, 1.986, 5.127], [7.811, 8.13, 5.362], [4.512, 8.522, 8.808], [0.859, 4.606, 8.28], [9.664, 1.65, 11.416], [0.695, 1.028, 11.112], [1.22, 8.806, 6.474], [1.003, 5.381, 11.312], [5.243, 5.301, 10.35], [9.922, 4.499, 5.737], [8.8, 5.603, 5.341], [1.813, 5.718, 7.585], [5.887, 7.891, 8.289], [3.78, 4.886, 16.484], [2.426, 6.128, 11.321], [5.593, 1.272, 11.42], [4.932, 5.23, 7.74], [3.539, 5.602, 5.518], [10.449, 10.401, 9.995], [1.378, 0.586, 12.463], [0.9, 5.006, 5.22], [5.243, 9.748, 9.811], [0.539, 8.882, 9.549], [7.644, 7.756, 10.008], [7.383, 8.526, 15.06], [4.967, 3.49, 5.826], [1.839, 7.519, 5.731], [4.546, 8.098, 14.713], [8.409, 1.913, 5.703], [7.998, 6.759, 7.578], [3.024, 1.074, 8.064], [6.223, 5.63, 21.098], [7.334, 3.88, 20.807], [4.893, 0.284, 18.49], [10.056, 0.377, 20.61], [7.526, 1.468, 13.247], [7.665, 2.131, 22.621], [5.92, 3.511, 12.597], [4.856, 2.127, 22.573], [10.055, 3.873, 20.606], [3.558, 0.377, 22.196], [6.08, 9.158, 18.964], [2.086, 0.376, 20.804], [7.336, 0.382, 20.808], [2.014, 9.401, 17.112], [0.971, 2.127, 21.087], [5.447, 4.706, 16.359], [0.973, 9.127, 21.089], [2.414, 9.128, 22.619], [2.414, 2.13, 22.613], [8.811, 3.877, 22.194], [0.973, 5.626, 21.088], [9.865, 3.802, 18.481], [8.857, 2.048, 18.55], [0.831, 9.183, 18.923], [6.224, 9.131, 21.096], [8.106, 4.329, 17.627], [10.174, 7.506, 18.432], [6.005, 5.628, 19.044], [4.807, 0.38, 20.613], [7.468, 8.956, 17.063], [4.813, 7.299, 18.497], [8.81, 0.379, 22.196], [7.667, 5.628, 22.624], [1.847, 2.123, 17.147], [10.108, 2.128, 22.566], [4.857, 5.629, 22.572], [2.085, 7.377, 20.806], [6.22, 2.13, 21.097], [5.6, 6.797, 12.865], [0.898, 2.283, 18.924], [3.559, 7.376, 22.198], [3.556, 3.877, 22.196], [9.695, 0.299, 18.516], [10.054, 7.376, 20.606], [4.857, 9.127, 22.569], [3.616, 8.879, 18.166], [2.414, 5.627, 22.618], [0.526, 0.454, 16.946], [5.872, 2.072, 18.801], [8.813, 7.378, 22.197], [7.667, 9.134, 22.623], [3.278, 3.482, 17.126], [6.289, 3.964, 18.074], [3.564, 6.09, 17.547], [4.806, 7.378, 20.613], [10.109, 5.625, 22.563], [4.806, 3.877, 20.614], [2.086, 3.879, 20.801], [10.109, 9.122, 22.565], [0.303, 5.634, 18.883], [7.488, 5.386, 13.854], [5.709, 10.358, 16.648], [9.775, 0.627, 13.94], [4.712, 10.216, 14.96], [0.239, 3.489, 16.654], [7.335, 7.381, 20.813], [6.399, 5.257, 11.939], [9.313, 5.215, 13.248], [3.065, 0.765, 17.897], [6.111, 7.418, 17.053], [5.01, 1.465, 14.067], [8.246, 5.598, 11.262], [8.478, 10.687, 16.718], [5.735, 9.545, 13.095], [1.305, 1.973, 14.958], [9.506, 1.813, 15.696], [0.863, 0.914, 13.852], [9.08, 1.894, 13.014], [10.219, 6.983, 15.884], [3.076, 5.098, 15.067], [0.889, 4.301, 12.49], [8.037, 9.662, 13.382], [8.782, 0.608, 10.538], [10.362, 5.914, 14.772], [1.284, 4.129, 14.618], [6.277, 6.615, 15.124], [0.87, 7.774, 16.667], [8.748, 9.001, 18.702], [8.972, 7.245, 16.815], [2.833, 10.107, 15.434]]}, "notes_on_the_results": {"known_limit": "Where our DFT code holds a lanthanide's 4f shell in the core, it uses pslibrary's PAW files with an added f projector. That projector was set by agreement with VASP, so a repeat in VASP isn't wholly independent. "}, "run_times": ["melt and quench of 2 cells with the learned potential PET-MAD, 64 runs (162 atoms): 2,083 to 5,245 s each on 4 vCPUs (AMD EPYC, Intel Xeon).", "r²SCAN relaxation in our DFT code, 128 runs (162 atoms): 116 to 1,040 s each on 16 vCPUs (AMD EPYC, Intel Xeon).", "HSE06 single point in our DFT code, 4 runs (162 atoms): 441 to 1,067 s each on 16 vCPUs (AMD EPYC, Intel Xeon)."]}